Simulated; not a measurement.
{"material": "amorphous Al₇₂B₂₈ oxynitride with 36% N", "nominal_atomic_percent": {"Al": 31.7, "B": 12.33, "N": 20.15, "O": 35.82}, "how_its_cells_were_made": "The learned potential PET-MAD-S 1.6 cooled 6 melts of about 100 atoms (starting temperature 3200 to 3900 K) at 89 to 110 K/ps, with its pressure corrected to DFT's, to 45% of their starting temperature, and then to 300 K in a few ps. VASP, in r²SCAN+rVV10 without spin, then relaxed each glass's atoms and volume at 0 K. Springs kept the hot anions from pairing. So fast a quench leaves more disorder than a real glass has, and the composition may really crystallise or unmix.", "caution": "Some of these results are doubtful; see the notes after them.", "cell": "Number 6 of 6. One cell's values scatter about the glass's.", "atoms_in_the_cell": {"Al": 32, "B": 12, "N": 20, "O": 36}, "structure": {"method": "A learned potential's quench, last relaxed in r²SCAN+rVV10 by our DFT code.", "cubic_cell_side_angstrom": 10.516, "positions_angstrom": {"Al": [[2.31, 3.68, 8.35], [9.34, 5.54, 4.58], [6.58, 3.21, 5.77], [7.28, 9.29, 5.55], [9.36, 2.56, 4.34], [4.69, 8.92, 9.48], [0.68, 2.34, 9.96], [2.29, 8.21, 0.57], [4.22, 9.13, 6.49], [0.91, 3.33, 5.83], [3.81, 3.59, 4.72], [0.86, 7.69, 5.46], [6.84, 10.46, 7.96], [6.53, 6.31, 8.88], [9.61, 9.12, 0.43], [10.51, 5.81, 7.64], [0.49, 8.83, 8.49], [0.21, 0.06, 5.76], [0.43, 7.1, 2.54], [6.75, 0.55, 0.44], [6.54, 5.14, 3.17], [5.68, 6.28, 5.45], [9.06, 1.57, 1.66], [4.23, 5.7, 9.84], [4.91, 0.8, 5.34], [2.53, 9.57, 3.77], [5.73, 8.02, 3.34], [4.08, 10.29, 1.78], [5.4, 2.31, 2.76], [1.97, 5.2, 0.55], [6.97, 3.77, 0.27], [9.72, 6.0, 0.32]], "B": [[7.64, 9.47, 2.36], [4.44, 4.23, 1.89], [1.4, 0.89, 1.75], [8.46, 1.94, 9.3], [1.44, 0.83, 8.03], [8.25, 7.16, 2.16], [8.65, 4.48, 2.11], [7.83, 5.97, 6.77], [5.22, 4.08, 8.33], [3.33, 6.33, 5.61], [8.59, 0.09, 4.14], [8.27, 8.33, 8.63]], "N": [[1.95, 1.88, 8.63], [2.43, 0.36, 2.41], [9.48, 7.53, 1.41], [5.26, 2.38, 4.62], [0.37, 1.38, 1.02], [6.04, 4.66, 9.5], [0.77, 10.32, 7.52], [8.82, 3.21, 2.6], [7.18, 8.07, 2.21], [6.56, 6.18, 7.09], [5.86, 10.23, 6.42], [7.72, 2.08, 0.08], [1.08, 9.31, 4.79], [5.42, 0.94, 1.62], [7.39, 10.01, 3.69], [8.31, 10.22, 1.27], [9.09, 5.79, 6.41], [8.3, 5.75, 2.88], [5.88, 3.94, 1.89], [3.86, 4.54, 8.45]], "O": [[0.88, 8.91, 10.28], [5.28, 6.33, 3.4], [1.55, 3.88, 10.06], [0.51, 7.54, 7.25], [2.56, 2.96, 5.65], [6.54, 7.81, 4.96], [3.73, 9.22, 0.4], [3.74, 4.91, 0.95], [4.16, 7.43, 5.88], [6.08, 10.06, 9.55], [0.97, 4.36, 7.31], [6.66, 4.78, 4.88], [0.61, 5.59, 1.55], [8.48, 4.77, 0.69], [2.64, 6.66, 10.29], [9.67, 2.53, 9.18], [2.03, 6.38, 5.39], [8.93, 10.15, 5.44], [10.41, 6.04, 9.32], [1.86, 8.04, 2.27], [4.12, 5.21, 5.43], [0.14, 1.79, 5.5], [9.31, 9.07, 9.17], [3.55, 10.25, 5.23], [7.95, 7.22, 9.31], [4.31, 9.07, 3.09], [3.7, 9.13, 8.1], [5.77, 3.31, 7.33], [3.74, 3.58, 2.89], [8.02, 2.43, 5.41], [7.67, 8.87, 7.52], [5.18, 7.22, 9.57], [10.34, 4.1, 4.65], [9.41, 0.92, 3.43], [10.36, 6.92, 4.18], [7.93, 1.19, 8.3]]}}, "density": {"method": "The volume that VASP's r²SCAN+rVV10 gave after the learned potential's quench.", "known_error": "It was 4% from the measured density (root mean square) in 45 oxide glasses and dense films.", "g_per_cm3": 2.64}, "thermal_conductivity": {"method": "Calculated by the harmonic theory of Allen and Feldman, in r²SCAN+rVV10 without spin, by our plane-wave PAW DFT code. That relaxed the cell's atoms again at its volume, to 0.003 eV/Å, and found its force constants by perturbation theory, at 500 eV and Γ. They were interpolated to 4×4×4 wavevectors, with the long-ranged forces of the Born charges. A mode's diffusivity sums its couplings to the others by the heat flux, and we gave that sum's delta function a Gaussian's standard deviation of 1.7 meV, which is four spacings of the lower half of the modes. The modes have Bose–Einstein statistics, and the structure is frozen at every temperature. Anharmonicity, the long free paths of sound waves, any electrons' heat and a film's interfaces are left out.", "known_error": "It usually reads low, and it failed its check on films. For about 55 bulk oxide glasses at room temperature, it gave a median 0.8 of the measured value, and 0.65 to 1.1 for eight in ten. About a quarter of those were measured as diffusivities, which we multiplied by our own heat capacities. For 19 oxide and nitride films the median was 0.8 too, but that range was 0.5 to 1.6, and it predicted the changes between one laboratory's films no better than assuming none. In–Zn and In–Ga–Zn oxides read 0.45 to 0.75, and no oxide of Hf or Zr could be checked. Other temperatures are nearly unchecked, and the cold values can be much lower still, as Si₃N₄'s was at 100 K.", "at_300_k_w_per_m_k": 1.19, "along_x_y_and_z_at_300_k_w_per_m_k": [1.14, 1.16, 1.26], "by_temperature_w_per_m_k": {"100 K": 0.498, "150 K": 0.759, "200 K": 0.95, "250 K": 1.09, "300 K": 1.19, "400 K": 1.32, "500 K": 1.39, "600 K": 1.44}}, "dielectric_response": {"method": "Perturbation theory in r²SCAN+rVV10 by our DFT code, on a shifted 2×2×2 mesh, with the ions' part from the harmonic modes at Γ. One soft mode can dominate that part in a cell.", "known_error": "These weren't themselves checked against measurements. In 356 oxide cells both constants were a median 2% above those of a method in VASP, whose static constant erred by about 25% against measured oxides. That one was 1.6 to 1.8 times too high for five of nine films with much La or Zr, and only 0.4 to 0.6 of the four highest measured constants, those of Nb₂O₅, SrTa₂O₆, LaLuO₃ and a bismuth borate.", "electronic_dielectric_constant": 3.0, "static_dielectric_constant": 7.14, "mean_born_charges_e": {"Al": 2.68, "B": 1.9, "N": -2.1, "O": -1.85}}, "notes_on_the_results": {"caution": ["In this cell, as last relaxed in r²SCAN+rVV10 by our DFT code, boron has only two neighbours within 2 Å at 3 of 12 sites. The learned potential's fast quench often leaves such atoms, which a real glass needn't have. In r²SCAN+rVV10, cells with them typically have a harmonic mode at 1,800 to 2,100 cm⁻¹, which cells without them lack."]}, "run_times": ["r²SCAN+rVV10 relaxation, perturbation theory with a field and Allen–Feldman sums in our DFT code (100 atoms): 358 s on 16 vCPUs (AMD EPYC)."]}